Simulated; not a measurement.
{"fragment": "CH2C(O)CHC(CH)O", "formula": "C5H4O2", "face": "Mo(321)", "about": "Part of a network of reactions for the thermal atomic layer deposition of Mo on itself. The slab was cut from the crystal at rev-vdW-DF2's lattice (a = 3.149 Å), and is 8.2 Å thick, with its lowest 45% of atoms held. It has narrow (110) terraces, between close-packed steps. In rev-vdW-DF2's tests of this slab with Cl, CO and an adatom, a finer k-mesh than the energies' moved an energy of adsorption by up to 0.02 eV (0.9%), a wider cell (where the site was the same) by 0.010 eV (0.5%), and more held layers by 0.007 eV (0.4%), where the percentages are of those energies' mean size.", "method": "Plane-wave PAW DFT. rev-vdW-DF2 made the structures and vibrations, from starts that learned potentials proposed, and r²SCAN+rVV10, optB88-vdW and RPBE are single points on those structures. optB88-vdW is close kin to rev-vdW-DF2, so their agreement shows little, and RPBE has no dispersion, so it binds large fragments too weakly. A star marks what is adsorbed. Each fragment is alone in its cell on a clean face, where a film that grows is crowded and rough. Energies are electronic, with no zero-point energy unless they say so. The slab is Mo66, with its lowest 30 atoms held, in a cell of 1.11 nm² by 25 Å, with a dipole correction. Its k-mesh is 2×2 shifted for structures and 3×3 for energies, which are extrapolated from a Gaussian smearing of 0.2 eV. Each energy had a search for lower electronic states. rev-vdW-DF2's also tested for a magnet, and the other methods have spin only where it found one. Free molecules and solids were relaxed in rev-vdW-DF2 too, in cells and meshes of their own, and each method has one cutoff for them and the slab. Atoms count as bonded within 1.22 times the sum of their covalent radii plus 0.1 Å, and hollows of different stacking aren't told apart. Wavenumbers are with the slab held still, so by the reduced mass the stretch of a bond to one of its atoms is too low, by up to about half where that atom is much the lighter.", "search": "The learned potential PET-MAD relaxed 112 starts, which were made by docking it at random sites. It then tried 96 changes to the lowest. Another learned potential relaxed 144 more starts. DFT relaxed 5 of the proposed structures.", "known_errors": ["Against 9 binding energies of H, O and small molecules on Ru, Rh and Ir, derived from measurements, the mean absolute error was 0.33 eV (29% of the mean size) in rev-vdW-DF2, 0.49 (43%) in r²SCAN+rVV10, 0.33 (29%) in optB88-vdW and 0.29 (25%) in RPBE. In rev-vdW-DF2, all of them were too strong. RPBE's error is mostly that of NH₃ and two alkanes, which it binds too weakly or not at all. In rev-vdW-DF2, 7 differences between them of over 0.2 eV (0.61 on average) were 25% off, and 100% had the right sign. So rev-vdW-DF2 missed our pass mark (0.2 eV and 25%, with differences under 50% off and 85% right in sign). Trends between faces are barely tested. No measured case had a halogen, a precursor or a large ligand, or was on Mo or a compound.", "A random 75 early fragments were searched again, about three times as hard and from another seed. In rev-vdW-DF2 that found a state over 0.1 eV lower (3% of a mean formation energy) in 6 of them, by at most 0.8 eV. The larger ones among them had had about 50 to 65 starts on PET-MAD, where later ones have 112."], "first_starts_that_became_something_else_on_PET-MAD": {"CH2C(O)CHCCH* + O*": 2, "cyclo[C(CH2)CHC(O)CHO]*": 2, "cyclo[C(O)CH2CHC(O)CH]*": 1, "cyclo[C(O)CH(C(CH)(O))CH2]*": 1, "others": 1}, "formation_energy_eV": {"reaction": "5 CH4(g) + 2 H2O(g) → CH2C(O)CHC(CH)O* + 10 H2(g)", "rev-vdW-DF2": 2.46, "r²SCAN+rVV10": 2.84, "optB88-vdW": 2.49, "RPBE": 5.23, "range": "2.77 eV, 85% of their mean size (0.38 eV without RPBE)", "signs": "agree"}, "in_rev-vdW-DF2": {"bonded": "C to 3 Mo; H to 1 Mo; C to 2 Mo; O to 1 Mo; C to 1 Mo (×3); O to 3 Mo", "bonds_to_the_slab_Å": {"C1–Mo(s)": [2.12, 2.23, 2.31], "H2–Mo(s)": [1.97], "C3–Mo(s)": [2.49, 2.62], "O4–Mo(s)": [2.01], "C5–Mo(s)": [2.24], "C7–Mo(s)": [2.64], "C8–Mo(s)": [2.25], "O11–Mo(s)": [2.18, 2.2, 2.26]}, "own_bonds_Å": {"C1–H2": 1.17, "C1–C3": 1.45, "C3–O4": 1.37, "C3–C5": 1.46, "C5–C7": 1.44, "C7–C8": 1.44, "C7–O11": 1.39}, "bader_charge_e": -2.35, "bader_charges_e": {"C1": -0.64, "C3": 0.42, "O4": -1.07, "C5": -0.18, "C7": 0.4, "C8": -0.24, "O11": -1.16}, "work_function_eV": {"clean": 4.45, "with_it": 4.29}, "d_band_centre_of_the_bonded_atoms_when_clean_eV": -0.19, "largest_move_of_a_slab_atom_Å": 0.2, "wavenumbers_cm-1": "143 227 236 268 292 316 342 385 398 439 468 516 533 563 592 603 679 704 837 845 887 985 1064 1177 1217 1229 1344 1378 1415 2281 2970 3045 3063", "poses_and_their_eV_above_it_on_the_structures_mesh": [["C to 3 Mo; H to 1 Mo; C to 2 Mo; O to 1 Mo; C to 1 Mo (×3); O to 3 Mo", 0.0], ["C to 3 Mo (×2); H to 1 Mo; O to 1 Mo; C to 1 Mo (×3); O to 3 Mo", 0.03], ["C to 4 Mo; H to 1 Mo; C to 1 Mo (×2); O to 1 Mo; C to 2 Mo (×2); O to 2 Mo", 0.48], ["C to 3 Mo (×2); O to 2 Mo (×2); C to 1 Mo (×3)", 0.56]], "structure_Å": "C1 0.00 0.00 0.51; H2 0.97 -0.45 0.98; C3 -1.06 -0.74 1.17; O4 -0.78 -2.00 1.66; C5 -2.29 -0.16 1.69; H6 -2.67 -0.61 2.61; C7 -2.85 1.10 1.28; C8 -4.10 1.60 1.78; H9 -4.46 1.08 2.68; H10 -4.20 2.69 1.80; O11 -2.11 1.94 0.46; Mo(s) -1.05 -0.65 -1.45; Mo(s) -0.15 1.84 -0.54; Mo(s) 1.87 -0.03 -0.72; Mo(s) -3.17 -1.32 -0.01; Mo(s) -1.04 -3.25 0.12; Mo(s) -5.13 0.55 0.07; Mo(s) -3.09 1.28 -1.47; Mo(s) -2.14 3.80 -0.67"}, "run_times": ["a search for a fragment's poses with the learned potential PET-MAD (77 atoms): 515 s on 16 vCPUs (AMD EPYC).", "relaxations with a learned potential, and not DFT (77 atoms): 19 s on one shared H100.", "rev-vdW-DF2 relaxation of a slab, 6 runs (66 to 77 atoms): 29 to 213 s each on 16 vCPUs (AMD EPYC, Intel Xeon).", "rev-vdW-DF2 single point on a slab, with a search for lower electronic states, 3 runs (66 to 77 atoms): 16 to 375 s each on 16 vCPUs (AMD EPYC).", "r²SCAN+rVV10 single point on a slab, with a search for lower electronic states, 2 runs (66 to 77 atoms): 117 to 765 s each on 16 vCPUs (AMD EPYC, Intel Xeon).", "optB88-vdW single point on a slab, with a search for lower electronic states, 2 runs (66 to 77 atoms): 36 to 87 s each on 16 vCPUs (AMD EPYC).", "RPBE single point on a slab, with a search for lower electronic states, 2 runs (66 to 77 atoms): 34 to 145 s each on 16 vCPUs (AMD EPYC, Intel Xeon).", "rev-vdW-DF2 force constants of an adsorbate by finite differences in the DFT code, 2 runs (77 atoms): 731 to 964 s each on 16 vCPUs (Intel Xeon)."]}